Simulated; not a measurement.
{"formula": "NaV2O4", "space_group": "Pmmn", "property": "infrared spectrum", "method": {"name": "r²SCAN+U (U = 1 eV on V), from the harmonic vibrations at Γ and the Born charges, with those charges from Berry phases, and with the electronic permittivity in HSE06", "program": "dft", "known_error": "In our tests of r²SCAN on 200 measured infrared and Raman lines of 41 crystals, half of the frequencies were within 1.6% and nine in ten within 7%, soft ones worst, but no intensity was compared with a measurement; none of those tests was on a magnet."}, "notes": ["In our tests HSE06's electronic permittivity was 5% below the measured one in MnO, and 7 to 25% below PBEsol+U's in four oxides.", "By symmetry, the optical modes are 11Ag + 6B1g + 8B2g + 11B3g, seen in Raman spectra alone; 13B1u + 13B2u + 10B3u, seen in infrared spectra alone; and 9Au, seen in neither.", "Only a few kinds of bond are examined in naming a mode's motion, so it may also stretch others.", "The lines are at their harmonic, transverse frequencies, and a negative one is imaginary. Stability away from Γ wasn't calculated. Intensities are areas, averaged over directions and for a mole of the formula as it's written. A relative one has the largest as 100, and is null where symmetry forbids the line. Brackets give the direction of the field that is absorbed. Only the main shares of the kinetic energy are given.", "The remaining notes are on the crystal's structure and ground state.", "A real form can lie above another if it is made at high pressure or temperature. DFT can also misrank two forms, as r²SCAN puts rutile above anatase, and hcp Co above bcc.", "In our tests on oxides, the gap in r²SCAN with a U missed measured ones by 0.5 eV on average, and was about as often too wide as too narrow.", "r²SCAN+U can choose the wrong magnetic order, or give one to a crystal that really has none."], "caution": "Some of these results are doubtful; see the notes after them.", "structure": {"origin_choice": 2, "cell": {"a": 5.981, "b": 11.267, "c": 4.948}, "sites": [["Na", "2a", 0.25, 0.25, 0.1561], ["Na", "2b", 0.25, 0.75, 0.4704], ["V", "4c", 0, 0, 0], ["V", "4e", 0.25, 0.01, 0.5168], ["O", "4e", 0.25, 0.0977, 0.8257], ["O", "4e", 0.25, 0.5824, 0.1808], ["O", "8g", 0.0058, 0.5929, 0.6631]], "relaxed_in": "r²SCAN+U (U = 1 eV on V)", "starting_structure": "a calculated one from the Materials Project"}, "values": {"infrared_active_lines": 36, "strongest_line_cm-1": null, "as_calculated_for_the_unstable_structure": {"strongest_line_cm-1": 375, "its_intensity_km_per_mol": 1713, "total_intensity_km_per_mol": 7609, "highest_polar_longitudinal_frequency_cm-1": 745, "lines": [{"frequency_cm-1": -48, "symmetry": "Au", "relative_intensity": null, "raman_active": false, "kinetic_energy": "V 78%, O 22%"}, {"frequency_cm-1": -40, "symmetry": "B3u (∥ a)", "relative_intensity": 36, "raman_active": false, "kinetic_energy": "V 80%, O 18%"}, {"frequency_cm-1": 31, "symmetry": "Au", "relative_intensity": null, "raman_active": false, "kinetic_energy": "V 66%, O 34%"}, {"frequency_cm-1": 45, "symmetry": "B2u (∥ b)", "relative_intensity": 0, "raman_active": false, "kinetic_energy": "V 63%, O 37%"}, {"frequency_cm-1": 91, "symmetry": "B2g", "relative_intensity": null, "raman_active": true, "kinetic_energy": "Na 100%"}, {"frequency_cm-1": 96, "symmetry": "B3u (∥ a)", "relative_intensity": 0, "raman_active": false, "kinetic_energy": "Na 83%"}, {"frequency_cm-1": 102, "symmetry": "B1u (∥ c)", "relative_intensity": 0, "raman_active": false, "kinetic_energy": "V 56%, O 29%, Na 16%"}, {"frequency_cm-1": 123, "symmetry": "Ag", "relative_intensity": null, "raman_active": true, "kinetic_energy": "Na 98%"}, {"frequency_cm-1": 129, "symmetry": "B1u (∥ c)", "relative_intensity": 2, "raman_active": false, "kinetic_energy": "Na 82%"}, {"frequency_cm-1": 129, "symmetry": "B3u (∥ a)", "relative_intensity": 4, "raman_active": false, "kinetic_energy": "Na 76%, V 20%"}, {"frequency_cm-1": 141, "symmetry": "B1u (∥ c)", "relative_intensity": 6, "raman_active": false, "kinetic_energy": "Na 54%, V 35%"}, {"frequency_cm-1": 145, "symmetry": "B2g", "relative_intensity": null, "raman_active": true, "kinetic_energy": "Na 99%"}, {"frequency_cm-1": 152, "symmetry": "B2u (∥ b)", "relative_intensity": 0, "raman_active": false, "kinetic_energy": "V 86%"}, {"frequency_cm-1": 152, "symmetry": "Ag", "relative_intensity": null, "raman_active": true, "kinetic_energy": "Na 97%"}, {"frequency_cm-1": 166, "symmetry": "B3g", "relative_intensity": null, "raman_active": true, "kinetic_energy": "V 59%, Na 30%"}, {"frequency_cm-1": 179, "symmetry": "B1u (∥ c)", "relative_intensity": 7, "raman_active": false, "kinetic_energy": "V 68%, Na 27%"}, {"frequency_cm-1": 180, "symmetry": "Au", "relative_intensity": null, "raman_active": false, "kinetic_energy": "V 83%, O 17%"}, {"frequency_cm-1": 200, "symmetry": "B3u (∥ a)", "relative_intensity": 8, "raman_active": false, "kinetic_energy": "V 62%, Na 25%"}, {"frequency_cm-1": 206, "symmetry": "Ag", "relative_intensity": null, "raman_active": true, "kinetic_energy": "V 85%"}, {"frequency_cm-1": 223, "symmetry": "B2u (∥ b)", "relative_intensity": 2, "raman_active": false, "kinetic_energy": "Na 51%, V 28%, O 21%"}, {"frequency_cm-1": 229, "symmetry": "B2u (∥ b)", "relative_intensity": 0, "raman_active": false, "kinetic_energy": "Na 42%, V 33%, O 24%"}, {"frequency_cm-1": 241, "symmetry": "B1u (∥ c)", "relative_intensity": 93, "raman_active": false, "kinetic_energy": "V 55%, O 37%"}, {"frequency_cm-1": 247, "symmetry": "B3g", "relative_intensity": null, "raman_active": true, "kinetic_energy": "V 51%, Na 46%"}, {"frequency_cm-1": 255, "symmetry": "Au", "relative_intensity": null, "raman_active": false, "kinetic_energy": "V 92%"}, {"frequency_cm-1": 256, "symmetry": "B3u (∥ a)", "relative_intensity": 6, "raman_active": false, "kinetic_energy": "V 91%"}, {"frequency_cm-1": 259, "symmetry": "Ag", "relative_intensity": null, "raman_active": true, "kinetic_energy": "V 79%, O 18%"}, {"frequency_cm-1": 259, "symmetry": "B3g", "relative_intensity": null, "raman_active": true, "kinetic_energy": "V 48%, Na 34%, O 18%"}, {"frequency_cm-1": 269, "symmetry": "B2u (∥ b)", "relative_intensity": 7, "raman_active": false, "kinetic_energy": "Na 82%"}, {"frequency_cm-1": 294, "symmetry": "B3g", "relative_intensity": null, "raman_active": true, "kinetic_energy": "Na 87%"}, {"frequency_cm-1": 332, "symmetry": "B2u (∥ b)", "relative_intensity": 0, "raman_active": false, "kinetic_energy": "O 51%, V 47%"}, {"frequency_cm-1": 333, "symmetry": "B1u (∥ c)", "relative_intensity": 25, "raman_active": false, "kinetic_energy": "O 50%, V 50%"}, {"frequency_cm-1": 357, "symmetry": "B3g", "relative_intensity": null, "raman_active": true, "kinetic_energy": "O 90%", "motion": "stretches V–O"}, {"frequency_cm-1": 361, "symmetry": "B1g", "relative_intensity": null, "raman_active": true, "kinetic_energy": "V 59%, O 41%"}, {"frequency_cm-1": 362, "symmetry": "B2g", "relative_intensity": null, "raman_active": true, "kinetic_energy": "V 61%, O 39%"}, {"frequency_cm-1": 362, "symmetry": "Ag", "relative_intensity": null, "raman_active": true, "kinetic_energy": "O 92%", "motion": "stretches V–O"}, {"frequency_cm-1": 375, "symmetry": "B2u (∥ b)", "relative_intensity": 0, "raman_active": false, "kinetic_energy": "V 55%, O 43%", "motion": "stretches V–O"}, {"frequency_cm-1": 375, "symmetry": "B1u (∥ c)", "relative_intensity": 100, "raman_active": false, "kinetic_energy": "V 55%, O 45%", "motion": "stretches V–O"}, {"frequency_cm-1": 380, "symmetry": "Au", "relative_intensity": null, "raman_active": false, "kinetic_energy": "O 84%, V 16%", "motion": "stretches V–O"}, {"frequency_cm-1": 383, "symmetry": "B3u (∥ a)", "relative_intensity": 45, "raman_active": false, "kinetic_energy": "O 83%, V 17%", "motion": "stretches V–O"}, {"frequency_cm-1": 390, "symmetry": "Au", "relative_intensity": null, "raman_active": false, "kinetic_energy": "O 83%, V 17%", "motion": "stretches V–O"}, {"frequency_cm-1": 392, "symmetry": "B3u (∥ a)", "relative_intensity": 33, "raman_active": false, "kinetic_energy": "O 81%, V 19%", "motion": "stretches V–O"}, {"frequency_cm-1": 398, "symmetry": "B3g", "relative_intensity": null, "raman_active": true, "kinetic_energy": "O 95%", "motion": "stretches V–O"}, {"frequency_cm-1": 401, "symmetry": "Ag", "relative_intensity": null, "raman_active": true, "kinetic_energy": "O 95%", "motion": "stretches V–O"}, {"frequency_cm-1": 409, "symmetry": "B1g", "relative_intensity": null, "raman_active": true, "kinetic_energy": "O 98%", "motion": "stretches V–O"}, {"frequency_cm-1": 411, "symmetry": "B2g", "relative_intensity": null, "raman_active": true, "kinetic_energy": "O 98%", "motion": "stretches V–O"}, {"frequency_cm-1": 418, "symmetry": "Au", "relative_intensity": null, "raman_active": false, "kinetic_energy": "O 76%, V 24%", "motion": "stretches V–O"}, {"frequency_cm-1": 422, "symmetry": "B1g", "relative_intensity": null, "raman_active": true, "kinetic_energy": "O 99%", "motion": "stretches V–O"}, {"frequency_cm-1": 424, "symmetry": "B2g", "relative_intensity": null, "raman_active": true, "kinetic_energy": "O 98%", "motion": "stretches V–O"}, {"frequency_cm-1": 425, "symmetry": "B3u (∥ a)", "relative_intensity": 18, "raman_active": false, "kinetic_energy": "O 79%, V 21%", "motion": "stretches V–O"}, {"frequency_cm-1": 426, "symmetry": "B3g", "relative_intensity": null, "raman_active": true, "kinetic_energy": "O 99%", "motion": "stretches V–O"}, {"frequency_cm-1": 429, "symmetry": "B2u (∥ b)", "relative_intensity": 0, "raman_active": false, "kinetic_energy": "O 91%", "motion": "stretches V–O"}, {"frequency_cm-1": 433, "symmetry": "Ag", "relative_intensity": null, "raman_active": true, "kinetic_energy": "O 98%", "motion": "stretches V–O"}, {"frequency_cm-1": 434, "symmetry": "B1u (∥ c)", "relative_intensity": 6, "raman_active": false, "kinetic_energy": "O 93%", "motion": "stretches V–O"}, {"frequency_cm-1": 446, "symmetry": "Au", "relative_intensity": null, "raman_active": false, "kinetic_energy": "O 83%, V 17%", "motion": "stretches V–O"}, {"frequency_cm-1": 449, "symmetry": "B3u (∥ a)", "relative_intensity": 0, "raman_active": false, "kinetic_energy": "O 84%, V 15%", "motion": "stretches V–O"}, {"frequency_cm-1": 458, "symmetry": "B3g", "relative_intensity": null, "raman_active": true, "kinetic_energy": "O 97%", "motion": "stretches V–O"}, {"frequency_cm-1": 459, "symmetry": "B1g", "relative_intensity": null, "raman_active": true, "kinetic_energy": "O 92%", "motion": "stretches V–O"}, {"frequency_cm-1": 464, "symmetry": "B2g", "relative_intensity": null, "raman_active": true, "kinetic_energy": "O 97%", "motion": "stretches V–O"}, {"frequency_cm-1": 468, "symmetry": "Ag", "relative_intensity": null, "raman_active": true, "kinetic_energy": "O 98%", "motion": "stretches V–O"}, {"frequency_cm-1": 468, "symmetry": "B2u (∥ b)", "relative_intensity": 2, "raman_active": false, "kinetic_energy": "O 89%", "motion": "stretches V–O"}, {"frequency_cm-1": 477, "symmetry": "B1u (∥ c)", "relative_intensity": 11, "raman_active": false, "kinetic_energy": "O 95%", "motion": "stretches V–O"}, {"frequency_cm-1": 501, "symmetry": "B1g", "relative_intensity": null, "raman_active": true, "kinetic_energy": "O 72%, V 28%", "motion": "stretches V–O"}, {"frequency_cm-1": 512, "symmetry": "B2u (∥ b)", "relative_intensity": 0, "raman_active": false, "kinetic_energy": "O 94%", "motion": "stretches V–O"}, {"frequency_cm-1": 514, "symmetry": "B3g", "relative_intensity": null, "raman_active": true, "kinetic_energy": "O 99%", "motion": "stretches V–O"}, {"frequency_cm-1": 516, "symmetry": "B1u (∥ c)", "relative_intensity": 5, "raman_active": false, "kinetic_energy": "O 95%"}, {"frequency_cm-1": 518, "symmetry": "Ag", "relative_intensity": null, "raman_active": true, "kinetic_energy": "O 100%", "motion": "stretches V–O"}, {"frequency_cm-1": 522, "symmetry": "B2g", "relative_intensity": null, "raman_active": true, "kinetic_energy": "O 68%, V 31%", "motion": "stretches V–O"}, {"frequency_cm-1": 530, "symmetry": "B2u (∥ b)", "relative_intensity": 0, "raman_active": false, "kinetic_energy": "O 64%, V 36%", "motion": "stretches V–O"}, {"frequency_cm-1": 531, "symmetry": "B1g", "relative_intensity": null, "raman_active": true, "kinetic_energy": "O 98%", "motion": "stretches V–O"}, {"frequency_cm-1": 534, "symmetry": "B2g", "relative_intensity": null, "raman_active": true, "kinetic_energy": "O 99%", "motion": "stretches V–O"}, {"frequency_cm-1": 538, "symmetry": "Au", "relative_intensity": null, "raman_active": false, "kinetic_energy": "O 93%", "motion": "stretches V–O"}, {"frequency_cm-1": 546, "symmetry": "B1u (∥ c)", "relative_intensity": 5, "raman_active": false, "kinetic_energy": "O 65%, V 35%", "motion": "stretches V–O"}, {"frequency_cm-1": 550, "symmetry": "B3u (∥ a)", "relative_intensity": 0, "raman_active": false, "kinetic_energy": "O 92%", "motion": "stretches V–O"}, {"frequency_cm-1": 563, "symmetry": "B3g", "relative_intensity": null, "raman_active": true, "kinetic_energy": "O 90%", "motion": "stretches V–O"}, {"frequency_cm-1": 564, "symmetry": "B2u (∥ b)", "relative_intensity": 4, "raman_active": false, "kinetic_energy": "O 71%, V 28%", "motion": "stretches V–O"}, {"frequency_cm-1": 574, "symmetry": "Ag", "relative_intensity": null, "raman_active": true, "kinetic_energy": "O 93%", "motion": "stretches V–O"}, {"frequency_cm-1": 591, "symmetry": "B1u (∥ c)", "relative_intensity": 0, "raman_active": false, "kinetic_energy": "O 70%, V 30%", "motion": "stretches V–O"}, {"frequency_cm-1": 619, "symmetry": "B3g", "relative_intensity": null, "raman_active": true, "kinetic_energy": "O 91%", "motion": "stretches V–O"}, {"frequency_cm-1": 622, "symmetry": "Ag", "relative_intensity": null, "raman_active": true, "kinetic_energy": "O 90%", "motion": "stretches V–O"}, {"frequency_cm-1": 651, "symmetry": "B2u (∥ b)", "relative_intensity": 12, "raman_active": false, "kinetic_energy": "O 65%, V 35%", "motion": "stretches V–O"}, {"frequency_cm-1": 699, "symmetry": "B1u (∥ c)", "relative_intensity": 2, "raman_active": false, "kinetic_energy": "O 67%, V 33%", "motion": "stretches V–O"}]}}, "ground_state": {"method": "r²SCAN+U", "program": "dft", "energy_above_hull_meV_per_atom": 35, "magnetic_order": "ferromagnetic", "kind_of_order_is_decided_in_this_method": false}, "notes_on_the_results": {"notes": ["The second strongest line, at 241 cm⁻¹, is 93% as strong as the strongest, so a small error could make them change places. No line or strength counts as a value, since the structure is unstable.", "The Born charges, as means over directions and each element's atoms, are 1.17 for Na, 3.67 for V and −2.13 for O. A line's dipole needn't follow from the mean Born charges, since their principal values run from 0.86 to 1.62 for Na, from −1.05 to 8.71 for V and from −4.46 to −0.37 for O.", "An imaginary frequency means that in r²SCAN+U the crystal would distort along that vibration. Moving the atoms along the vibration at 48i cm⁻¹ would lower the space group to P2_12_12.", "The remaining notes are on the crystal's structure and ground state.", "Another structure of this formula, one from the Materials Project in space group Pnma, lies 35 meV per atom below the crystal.", "The magnetic order is undecided, since the lowest states are too close to rank with confidence.", "The gap depends on the order: in r²SCAN+U and on the same k-points, another state, with opposed spins and no net moment, has a gap that is 0.08 eV wider."]}, "run_times": {"this_property": ["r²SCAN+U finite-difference Γ-point phonons with their ground state (28 atoms, 120 k-points, spin-polarised): 33 min on 16 vCPUs (Intel Xeon).", "r²SCAN+U single point with Berry-phase polarisation, 11 runs (28 atoms, 224 k-points, spin-polarised): 1.7 to 5.6 min each on 4 vCPUs, summing to 45 min.", "r²SCAN+U single point with Berry-phase polarisation, 14 runs (28 atoms, 224 k-points, spin-polarised): 90 s to 6.8 min each on 16 vCPUs, summing to 52 min.", "r²SCAN+U single point with Berry-phase polarisation, 3 runs (28 atoms, 224 k-points, spin-polarised): 7 to 8 s each on one H100 GPU, summing to 23 s.", "HSE06 single point (28 atoms, 24 k-points, spin-polarised): 17 min on 16 vCPUs (Intel Xeon).", "HSE06 DFPT permittivity and Born charges with their ground state (28 atoms, 24 k-points, further k-points of its own for the field's response, spin-polarised): 11 min on 32 vCPUs (Intel Xeon).", "Together these used 36 vCPU-hours and 23 s of an H100."]}}